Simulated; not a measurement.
{"formula": "Rb3Na2PuF9", "space_group": "P-3m1", "property": "orbital make-up of the electronic states", "method": {"name": "r²SCAN+U (U = 1 eV on Pu), with Löwdin's projections of the states", "program": "dft", "known_error": "We haven't tested it with a U on an f shell, and without a U another choice of orbitals often changes a share by 10 to 60% of itself, and typically moves a centre by 0.1 eV, or by 0.3 for an early metal's d and 0.7 for a metal's p."}, "notes": ["The DFT code projects the states on free atoms' orbitals, made orthogonal by Löwdin's method, and our own script averages over energy, so counts and shares are approximate.", "A shell's centre is the mean energy of the middle 80% of its filled states, over all its element's atoms, and its marks are the means around their 10% and 90% points. Its count includes its share of the bonds, so a formally empty shell has one too.", "What a shell has below the lowest energy that is counted, as in the 2s bands of N, O and F, is left out, so its count can be short.", "Energies are from the valence-band top, and states are counted down to −12 eV, or −17 for Rb 4p. A shell may have gaps between its marks, so its centre is a mean and needn't be a level. Weight in a distant band can pull a mark far out, and the centre too.", "The U lowers the filled states of the shell that it acts on and raises the empty ones, so these figures depend on its size.", "In reality the 5f states of Pu are much changed by spin–orbit coupling and by correlation, which are left out, so their figures are only a rough guide.", "The shares of the highest filled and the lowest empty state are means over any states that are degenerate with them. Those within 0.3 eV can differ, since a flatter band nearby can outweigh that state.", "The rest of the states lies in shells that aren't named, such as most elements' outer s, or in no orbital, as between the atoms. Most metals' empty p shells aren't projected on, so their neighbours' counts and shares take in part of that weight.", "The d shell of Pu is wide enough to take in part of the neighbours' states, so its weight in the filled states can be too high.", "These states are calculated without spin–orbit coupling, which would split Rb 4p.", "The remaining notes are on the crystal's structure and ground state.", "r²SCAN+U can choose the wrong magnetic order, or give one to a crystal that really has none."], "caution": "The crystal's structure or ground state is in some doubt; see the notes after the results.", "values": {"filled_shells": {"Rb 4p": {"electrons_per_atom": 6.0, "centre_eV": -8.06, "lower_mark_eV": -8.3, "upper_mark_eV": -7.9}, "Pu 6d": {"electrons_per_atom": 1.2, "centre_eV": -3.9, "lower_mark_eV": -5.5, "upper_mark_eV": -3.6}, "Pu 5f": {"electrons_per_atom": 4.7, "centre_eV": -1.38, "lower_mark_eV": -3.5, "upper_mark_eV": -0.2}, "F 2p": {"electrons_per_atom": 5.6, "centre_eV": -2.32, "lower_mark_eV": -4.0, "upper_mark_eV": -0.3}}, "shares_within_0.3_eV_of_the_valence_band_top_percent": {"F 2p": 85, "Pu 5f": 14, "the rest": 2}, "shares_within_0.3_eV_of_the_conduction_band_bottom_percent": {"Pu 5f": 92, "F 2p": 7, "the rest": 2}, "shares_of_the_highest_filled_state_percent": {"F 2p": 99, "the rest": 1}, "shares_of_the_lowest_empty_state_percent": {"Pu 5f": 92, "F 2p": 6, "the rest": 2}, "other_spins_edge_below_the_valence_band_top_eV": 0.0, "other_spins_edge_above_the_conduction_band_bottom_eV": 0.99, "top_and_bottom_have_opposite_spins": false}, "structure": {"cell": {"a": 6.184, "c": 8.112}, "sites": [["Rb", "1a", 0, 0, 0], ["Rb", "2d", "1/3", "2/3", 0.248], ["Na", "2d", "1/3", "2/3", 0.8417], ["Pu", "1b", 0, 0, 0.5], ["F", "3e", 0.5, 0, 0], ["F", "6i", 0.1588, 0.8412, 0.6638]], "relaxed_in": "r²SCAN+U (U = 1 eV on Pu)", "starting_structure": "a calculated one from the Alexandria database"}, "ground_state": {"method": "r²SCAN+U", "program": "dft", "energy_above_hull_meV_per_atom": 56, "magnetic_order": "ferromagnetic", "kind_of_order_is_decided_in_this_method": false}, "notes_on_the_results": {"notes": ["The highest energy at which Rb 4p holds most of the states is −7.86 eV, and the next band begins 3.30 eV above that.", "The remaining notes are on the crystal's structure and ground state.", "The ground state's moments on plutonium are the spins alone, without the orbital moments that spin–orbit coupling brings. The real moments on plutonium, and their order, may be quite different, or they may vanish.", "The magnetic order is undecided, since the lowest states are too close to rank with confidence.", "The electrons with a U may settle in several states, and this is the lowest that a search found in this cell."]}, "run_times": {"this_property": ["r²SCAN+U single point with density of states (15 atoms, 75 k-points, 847-point k-mesh for the density of states, spin-polarised): 51 s on 16 vCPUs (Intel Xeon)."]}}